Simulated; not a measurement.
{"formula": "Ca2MgPt2Ge3", "space_group": "Cm", "property": "Bader charges", "method": {"name": "r²SCAN, with Bader's analysis of the density", "program": "our DFT code", "known_error": "In our tests on over 100 crystals, our DFT code's and VASP's mean charges of an element differed by 0.01 e in the median, and by about 0.3 e at most, in perchlorates, where our DFT code's match a calculation with all the electrons."}, "notes": ["Sites are numbered by element in the order of the structure's list, and are given only where an element's atoms differ by 0.05 e or more.", "A Bader charge is not an oxidation state: in a salt it's usually smaller, and in an alloy it also counts how the atoms share the space.", "Our own script averages the atoms' charges, and gives any maximum of the density on a bond between two like atoms of a non-metal or metalloid to those atoms.", "Electrons between the atoms, as in an electride, count as an atom's unless the density has a maximum there.", "The values leave out spin–orbit coupling."], "structure": {"cell": {"a": 10.426, "b": 4.295, "c": 6.946, "beta": 92.25}, "sites": [["Ca", "2a", 0, 0, 0], ["Ca", "2a", 0.1521, 0, 0.5175], ["Mg", "2a", 0.4255, 0, 0.317], ["Pt", "2a", 0.2797, 0, 0.9941], ["Pt", "2a", 0.8689, 0, 0.5347], ["Ge", "2a", 0.4406, 0, 0.7128], ["Ge", "2a", 0.707, 0, 0.8174], ["Ge", "2a", 0.7236, 0, 0.2148]], "relaxed_in": "r²SCAN", "starting_structure": "a calculated one from the Open Quantum Materials Database"}, "values": {"mean_charges_e": {"Ca": 1.37, "Mg": 1.5, "Pt": -1.67, "Ge": -0.3}, "charges_of_unlike_sites_e": {"Pt1": -1.54, "Pt2": -1.8, "Ge1": -0.24, "Ge2": -0.07, "Ge3": -0.6}, "mean_basin_volumes_Å3": {"Ca": 13.5, "Mg": 7.1, "Pt": 28.0, "Ge": 21.8}}, "ground_state": {"method": "r²SCAN", "program": "our DFT code", "energy_above_hull_meV_per_atom": 70, "magnetic_order": "none"}, "run_times": {"this_property": ["Our DFT code, r²SCAN single point with Bader charges (8 atoms, 576 k-points): 22 s on 16 vCPUs (AMD EPYC)."]}}